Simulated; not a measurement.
{"formula": "MnPtZn", "space_group": "Imm2", "property": "orbital make-up of the electronic states", "method": {"name": "r²SCAN, with Löwdin's projections of the states", "program": "our DFT code", "known_error": "In our tests on 61 crystals, our DFT code and VASP agreed within 0.05 eV on a centre and 1 point on a share nine times in ten, but another choice of orbitals often changes a share by 10 to 60% of itself, and typically moves a centre by 0.1 eV, or by 0.3 for an early metal's d and 0.7 for a metal's p."}, "notes": ["Our DFT code projects the states on free atoms' orbitals, made orthogonal by Löwdin's method, and our own script averages over energy, so counts and shares are approximate.", "A shell's centre is the mean energy of the middle 80% of its filled states, over all its element's atoms, and its marks are the means around their 10% and 90% points. Its count includes its share of the bonds, so a formally empty shell has one too.", "In our tests against measurement (in arXiv:1505.05245 and arXiv:2007.11150), r²SCAN put the d states of Zn and Cd 1.6 to 3.2 eV too high.", "Energies are from the Fermi level, and states are counted down to −12 eV, or −17 for Zn 3d. A shell may have gaps between its marks, so its centre is a mean and needn't be a level. Weight in a distant band can pull a mark far out, and the centre too.", "Densities of states are of both spins, and are converged to about 5%, except beside narrow peaks and in dips. Those at the Fermi level are averaged over about 0.1 eV, so beside a steep edge they take in its tail.", "These states are calculated without spin–orbit coupling, which would split Pt 5d.", "The remaining notes are on the crystal's structure and ground state.", "A non-collinear magnetic order, of which none was calculated, may be lower.", "r²SCAN can give a metal moments that are too large, or that the real one lacks, and can choose the wrong order.", "r²SCAN's large moments on Mn made several metals' volumes over 5% too large in our tests."], "caution": "Some of these results are doubtful; see the notes after them.", "structure": {"cell": {"a": 2.831, "b": 3.739, "c": 8.191}, "sites": [["Mn", "2a", 0, 0, 0], ["Pt", "2a", 0, 0, 0.3357], ["Zn", "2a", 0, 0, 0.6711]], "relaxed_in": "r²SCAN", "starting_structure": "a calculated one from the Alexandria database"}, "values": {"filled_shells": {"Mn 3d": {"electrons_per_atom": 5.6, "centre_eV": -3.34, "lower_mark_eV": -5.2, "upper_mark_eV": -1.5}, "Pt 5d": {"electrons_per_atom": 9.2, "centre_eV": -3.83, "lower_mark_eV": -6.0, "upper_mark_eV": -1.9}, "Zn 3d": {"electrons_per_atom": 10.0, "centre_eV": -7.73, "lower_mark_eV": -8.0, "upper_mark_eV": -6.9}}, "states_at_the_fermi_level_per_eV_per_atom": 0.35, "mean_states_per_eV_per_atom_in_ranges_from_the_fermi_level": {"−1.5 to 0 eV": 0.35, "−0.3 to 0 eV": 0.31, "0 to 0.3 eV": 0.33, "0 to 1.5 eV": 0.51}, "shares_at_the_fermi_level_percent": {"Mn 3d": 32, "Pt 5d": 16, "Zn 3d": 1, "the rest": 52}, "states_at_the_fermi_level_per_eV_per_atom_of_its_element": {"Mn 3d": 0.33, "Pt 5d": 0.17, "Zn 3d": 0.007}}, "ground_state": {"method": "r²SCAN", "program": "our DFT code", "energy_above_hull_meV_per_atom": 36, "magnetic_order": "antiferromagnetic"}, "notes_on_the_results": {"notes": ["Within 1.5 eV of the Fermi level the density of states, per eV and atom and averaged over about 0.1 eV, is highest (0.78) at the upper end of that range. Within 1.5 eV of the Fermi level it is lowest (0.26) at −0.40 eV.", "The rest of the states lies in shells that aren't named, such as most elements' outer s, or in no orbital, as between the atoms. At the Fermi level it is so large that the named shells are a poor description. Most metals' empty p shells aren't projected on, so their neighbours' counts and shares take in part of that weight.", "The remaining notes are on the crystal's structure and ground state.", "In its magnetic order, a distortion strains the crystal by up to 0.4% and shifts atoms by up to 0.03 Å, which is averaged out in the structure that is given."]}, "run_times": {"this_property": ["Our DFT code, r²SCAN single point with density of states (12 atoms, 10×10×10 k-mesh, 19×19×19 k-mesh for the density of states, spin-polarised): 5.7 min on 16 vCPUs (AMD EPYC)."]}}